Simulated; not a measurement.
{"formula": "ZnBr2·2H2O", "space_group": "Immm", "property": "orbital make-up of the electronic states", "method": {"name": "r²SCAN+rVV10, with Löwdin's projections of the states", "program": "our DFT code", "known_error": "In our tests on 61 crystals, our DFT code and VASP agreed within 0.05 eV on a centre and 1 point on a share nine times in ten, but another choice of orbitals often changes a share by 10 to 60% of itself, and typically moves a centre by 0.1 eV, or by 0.3 for an early metal's d and 0.7 for a metal's p."}, "notes": ["Our DFT code projects the states on free atoms' orbitals, made orthogonal by Löwdin's method, and our own script averages over energy, so counts and shares are approximate.", "A shell's centre is the mean energy of the middle 80% of its filled states, over all its element's atoms, and its marks are the means around their 10% and 90% points. Its count includes its share of the bonds, so a formally empty shell has one too.", "What a shell has below the lowest energy that is counted, as in the 2s bands of N, O and F, is left out, so its count can be short.", "In our tests against measurement (in arXiv:1505.05245 and arXiv:2007.11150), r²SCAN put the d states of Zn and Cd 1.6 to 3.2 eV too high.", "Energies are from the valence-band top, and states are counted down to −12 eV, or −17 for Zn 3d. A shell may have gaps between its marks, so its centre is a mean and needn't be a level. Weight in a distant band can pull a mark far out, and the centre too.", "The shares of the highest filled and the lowest empty state are means over any states that are degenerate with them. Those within 0.3 eV can differ, since a flatter band nearby can outweigh that state.", "These states are calculated without spin–orbit coupling, which would split Br 4p.", "The remaining notes are on the crystal's structure and ground state.", "In a crystal of molecules, the gap in r²SCAN+rVV10 was typically 35 to 45% narrower than by G₀W₀ in our tests."], "caution": "Some of these results are doubtful; see the notes after them.", "structure": {"cell": {"a": 7.594, "b": 10.61, "c": 10.109}, "sites": [["Zn", "2a", 0, 0, 0], ["Zn", "4h", 0, 0.1506, 0.5], ["O", "4g", 0, 0.1961, 0], ["O", "8m", 0.1868, 0, 0.149], ["H", "8l", 0, 0.2484, 0.0788], ["H", "16o", 0.264, 0.0727, 0.1578], ["Br", "4f", 0.2544, 0.5, 0], ["Br", "8l", 0, 0.2853, 0.3108]], "relaxed_in": "r²SCAN+rVV10", "starting_structure": "a measured one from the Crystallography Open Database"}, "values": {"filled_shells": {"Zn 3d": {"electrons_per_atom": 10.0, "centre_eV": -4.77, "lower_mark_eV": -5.3, "upper_mark_eV": -2.4}, "O 2p": {"electrons_per_atom": 5.1, "centre_eV": -4.19, "lower_mark_eV": -7.7, "upper_mark_eV": -1.1}, "H 1s": {"electrons_per_atom": 0.4, "centre_eV": -6.98, "lower_mark_eV": -8.1, "upper_mark_eV": -3.1}, "Br 4p": {"electrons_per_atom": 5.6, "centre_eV": -1.03, "lower_mark_eV": -3.1, "upper_mark_eV": -0.2}}, "shares_within_0.3_eV_of_the_valence_band_top_percent": {"Br 4p": 87, "O 2p": 8, "Zn 3d": 3}, "shares_within_0.3_eV_of_the_conduction_band_bottom_percent": {"H 1s": 18, "Br 4p": 15, "O 2p": 1, "the rest": 66}, "shares_of_the_highest_filled_state_percent": {"Br 4p": 91, "Zn 3d": 4, "O 2p": 4, "H 1s": 1}, "shares_of_the_lowest_empty_state_percent": {"H 1s": 19, "Br 4p": 13, "O 2p": 1, "the rest": 67}}, "ground_state": {"method": "r²SCAN+rVV10", "program": "our DFT code", "energy_above_hull_meV_per_atom": 1, "magnetic_order": "none"}, "notes_on_the_results": {"notes": ["The rest of the states lies in shells that aren't named, such as most elements' outer s, or in no orbital, as between the atoms. At the conduction-band bottom it is so large that the named shells are a poor description. Most metals' empty p shells aren't projected on, so their neighbours' counts and shares take in part of that weight.", "The remaining notes are on the crystal's structure and ground state.", "Its volume ends 5% smaller than in the measured structure from which it began. The calculation leaves out thermal and zero-point expansion."]}, "run_times": {"this_property": ["Our DFT code, r²SCAN+rVV10 single point with density of states (27 atoms, 4×4×4 k-mesh, 9×9×9 k-mesh for the density of states): 38 s on 16 vCPUs (Intel Xeon)."]}}